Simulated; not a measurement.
{"formula": "BiVO4", "space_group": "I4_1/amd", "property": "the elastic constants, and the bulk, shear and Young's moduli", "method": {"name": "small strains, starting from the crystal as relaxed in revTPSS", "program": "VASP 6.6.1", "run_in": "revTPSS", "as_run": ["VASP strained the relaxed crystal, in revTPSS."], "by_quantity": ["bulk modulus: revTPSS, Hill's mean"], "in_general": "The cell is strained slightly along each independent direction, its atoms are relaxed, and the elastic constants are read from the stresses, in the ground state's own method and magnetic order. The moduli are Hill's means for a dense polycrystal at 0 K. They say how a perfect crystal gives at first, and nothing of when it yields or breaks. Our DFT code, VASP or ABINIT gives the forces and stresses, and our own scripts fit the constants to them. Outside our DFT code they also relax the atoms, and they correct VASP's stress for its cutoff."}, "notes": ["VASP strained the relaxed crystal, in revTPSS."], "caution": "Some of these results are doubtful; see the notes after them.", "structure": {"origin_choice": 2, "cell": {"a": 7.348, "c": 6.435}, "sites": [["Bi", "4a", 0, 0.75, 0.125], ["V", "4b", 0, 0.25, 0.375], ["O", "16h", 0, 0.0689, 0.2048]], "relaxed_in": "revTPSS", "starting_structure": "a measured one from the Crystallography Open Database"}, "values": {"bulk_modulus_in_GPa": 117, "shear_modulus_in_GPa": 36, "Young's_modulus_in_GPa": 98}, "notes_on_the_results": {"notes": ["Elastic constants in GPa (atoms relaxed under strains of about 1%, x along a and y in the plane of a and b): C₁₁ = 191, C₁₂ = 43.4, C₁₃ = 86.0, C₃₃ = 279, C₄₄ = 35.1, C₆₆ = 9.8.", "A polycrystal, by Hill's mean: bulk modulus 117 GPa, shear modulus 36.2 GPa, Young's modulus 98.5 GPa, Poisson's ratio 0.36. The crystal is so anisotropic that the mean is only a rough guide, since Reuss's and Voigt's bounds put the shear modulus between 26.7 and 45.7 GPa."]}, "run_times": {"this_calculation": ["The learned potential PET-OMat, finite-difference Hessian to precondition DFT's relaxation, 4 runs (12 atoms): 12 to 13 s each on 4 vCPUs (AMD EPYC), summing to 49 s.", "VASP, revTPSS relaxation in a fixed cell for the elastic constants, 4 runs (12 atoms, 5×5×5 k-mesh): from 4.4 min (3 steps) to 7.5 min (4 steps) on 16 vCPUs (AMD EPYC), summing to 24 min.", "Together these used 6.3 vCPU-hours."]}}